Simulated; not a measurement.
{"title": "COF₂ breaking its C–F bond, on bare β-Si₃N₄(0001)", "sort": "an etchant's dissociation", "process": "chemical etching, by neutral molecules or atoms in a vacuum, with no ions, light or solvent", "equation": "the surface + COF₂(g) → COF (on 1 N and 1 Si) + F (on 1 Si)", "notation": "A star marks an atom that is bound to the rest of the solid, a dot a dangling bond, and (g) one molecule or atom in the gas.", "surface": "bare β-Si₃N₄(0001).", "molecules": ["COF₂, carbonyl fluoride"], "series": [{"series": "A molecule breaks one of its bonds on a bare surface (the surface: bare β-Si₃N₄(0001))", "what_changes": "the etchant", "here": "COF₂"}, {"series": "A molecule breaks one of its bonds on a bare surface (the etchant: COF₂)", "what_changes": "the surface and its site", "here": "bare β-Si₃N₄(0001)"}], "method": {"slab": "The slab was cut from the bulk crystal, with five atomic planes. Its lowest layers are held at the bulk's places, and their cut bonds are capped with H. Its top was annealed with the learned potential PET-MAD-S 1.6, and r²SCAN+rVV10 then chose among several forms. For this record DFT relaxed all but the 60 held atoms of the slab's 123 (Si₄₅N₆₀H₁₈), in a periodic cell of 13.16 by 13.16 Å at 120° (1.50 nm²) that is 22.5 Å high. The cell's sides and the held atoms' places were set beforehand, with our DFT code, another plane-wave PAW code.", "dft": "Plane-wave PAW DFT in VASP 6.6.1, with a cutoff of 500 eV, the Γ point alone, Gaussian smearing of 0.01 eV and a dipole correction. Each gas is one molecule in a box, at the same cutoff. The PAW datasets are VASP's C_GW_new, F_GW_new, H_GW, N_GW_new, O_GW_new and Si, whose projectors are applied in real space on slabs. Structures were converged on r²SCAN+rVV10's own forces, to 0.03 eV/Å unless a doubt says otherwise, by our optimiser, in which a learned potential only chooses the next point. Each energy is then a single point from a fresh start, with its total moment held at a whole number. Where a closed shell on a slab had orbitals that polarise easily, or a narrow gap, a start with opposed moments was tried too, and a triplet if that won, if the gap was narrow or, in r²SCAN+rVV10, if one atom had filled and empty levels close together. A molecule with a small gap was tried at other total moments. Other methods began from r²SCAN+rVV10's moments, and on a slab kept an open shell's total. The lowest state is given, and that search can miss a lower one. The values in HSE06-D3(BJ), rev-vdW-DF2 and RPBE are such single points on r²SCAN+rVV10's structures, and not those methods' own minima or saddles. RPBE has no dispersion term, so can put a state that dispersion binds, as it does a large adsorbed molecule, far too high. Short launches in RPBE start each run, seed its spins, and print the charges of r²SCAN+rVV10's orbitals, which they then hold still. Their energies and forces, of which VASP can warn, aren't used. HSE06's exact exchange is on VASP's coarser grid (PRECFOCK = Fast), which by an estimate puts about 1% of such cases off by 0.02 to 0.05 eV, or over 10% of a small value.", "search": "Paths were searched with the potential PET-MAD (PET-MAD-S 1.6, learned from r²SCAN without spin), with D3(BJ) added. From 8 choices of reacting atoms it relaxed 80 poses with the bonds half made, tried to climb from 16 of them to saddles, and drove the bonds from 10 other starts, and found 8 paths, repeats included. One of the lowest paths was then tried in DFT. A lower path, or another reaction altogether, may exist. Any barrier between the gas and the path's start wasn't searched for in DFT. Beside those counts, a second search from 40 new starts, with another learned potential, offered DFT one further path. The lowest product was sought from poses of the whole gas, and then by 205 relaxations in another learned potential, with the fragments set down at random sites or as in like cases' products. DFT relaxed 2 of the forms that those searches gave. The times that are listed leave out those searches' runs on the potentials.", "zero_point_terms": "They are harmonic, from the vibrations of 9 atoms at and around the reacting bonds, with all the others held. DFT's are from central differences of 0.03 Å, which soften the turning of an X–H, so that a free H₂'s or HF's reads up to about 200i cm⁻¹. "}, "known_errors": ["This sort of step hasn't been checked against measurements. Where 17 saddles from the same search were set against experiments, mostly for small molecules on silicon and metals, r²SCAN+rVV10's energy from the gas was off by 0.38 eV on average (70% of their mean size), and too low in 16. These checks, and any counts of repeated searches, are from calculations in our DFT code, another code. The quickest 26 of 28 steps that were searched afresh in both codes had the same sort of outcome, though in one a search found only a part of the path. Their r²SCAN+rVV10 barriers and other energies differed by a mean 0.018 eV (under 2%), and by at most 0.05 eV but for two reaction energies (0.13 and 0.28 eV), whose searches probably found different products. The other 2 weren't compared.", "In a random 44 steps with a whole barrier, a harder search from another seed moved that by a mean 0.04 eV (3%), and lowered no highest saddle by over 0.05 eV, but in two it found only a barrier 0.3 or 0.5 eV (5 or 48%) higher. Of eight with a partial or stray path, it lowered one by 1.05 eV (75% of those barriers' mean). Of 11 with no barrier, it gave a saddle in one. ", "Energies are electronic ones, extrapolated to no smearing, with no zero-point, thermal or entropy terms and no spin–orbit coupling. They hold for this slab and coverage, and the slab's size wasn't varied for this case."], "doubts": ["This is the cleaved face, whose threefold Si and twofold N atoms have states in the gap. The crystal's own narrow channels run straight through the slab, to its held back.", "Some of these results are doubtful; see the notes after them."], "reacting_bonds": {"mechanism_searched": "One C–F bond parts. The halves were drawn towards open atoms of the surface, but are free to end anywhere, or to part further.", "site_and_mechanism": "with F drawn to Si and C to N", "bonds_to_break": ["F126–C124"], "pairs_that_the_search_drew_together": ["Si85–F126", "N99–C124"]}, "outcome": "No barrier was found along this path. DFT followed it downhill to the reacted state. It starts 3.18 eV below the reactants apart, with the gas's nearest atom 1.4 Å from one of the surface's. That took a rough scan of the bonds' lengths out of a shallow minimum, which rose by no more than 0.01 eV.", "values": [{"quantity": "barrier from the path's start to its end, for a later part of the step", "definition": "No saddle was found, in r²SCAN+rVV10. The other methods didn't test that.", "eV": {"r²SCAN+rVV10": 0.0}}, {"quantity": "adsorption energy, as an adduct", "definition": "The energy of the path's start less that of the reactants apart. It's negative where the gas binds, and includes the adduct's new bonds (Si89–O125 at 1.68 Å and N99–C124 at 1.44 Å). Only places near the reacting sites were searched.", "eV": {"r²SCAN+rVV10": -3.18, "HSE06-D3(BJ)": -3.11, "rev-vdW-DF2": -2.91, "RPBE": -2.0}, "agreement": "The slab's 3 methods with dispersion agree on the sign, and span 0.27 eV, or 8% of r²SCAN+rVV10's value. RPBE, without dispersion, has the same sign as r²SCAN+rVV10.", "zero_point_term_to_add_eV": {"r²SCAN+rVV10": 0.07}}, {"quantity": "reaction energy", "definition": "The energy of the path's end less that of the reactants apart. It's negative where the step releases energy. The product is the minimum in which this path ends, and may not be the lowest.", "eV": {"r²SCAN+rVV10": -6.26, "HSE06-D3(BJ)": -6.12, "rev-vdW-DF2": -5.76, "RPBE": -4.86}, "agreement": "The slab's 3 methods with dispersion agree on the sign, and span 0.50 eV, or 8% of r²SCAN+rVV10's value. RPBE, without dispersion, has the same sign as r²SCAN+rVV10.", "zero_point_term_to_add_eV": {"r²SCAN+rVV10": 0.1}}], "notes": ["A separate search over sites and conformers found no product of this equation alone that lies more than 0.05 eV below this path's.", "DFT's first path had no barrier, and ended on the surface, before anything left, at -4.91 eV from the reactants apart in r²SCAN+rVV10. It then tried the proposed paths whose products the potential put lower. This record gives the second path. The first's end, which may have reacted further, lies at -4.91 eV."], "states": {"about": "All of these are r²SCAN+rVV10's, unless a key names another method. An atom's number is its place in the cell, and a bonded neighbour is any atom within about 1.3 times the sum of the covalent radii, which at a saddle can be a mere contact. Energies count from the surface before the step, with any arriving gas far away. Stiff vibrations are the harmonic ones above 1300 cm⁻¹, of the atoms around the reacting bonds alone. A slab's gap and edges are those of the whole thin slab at its k-points, surface states and underside included, so they aren't the material's own. Where a molecule has no bound empty level, its LUMO is a state of its box. The dipole is the whole cell's, and is positive where its positive end is on top. Bader's charges are from VASP's smooth valence density, in basins that critic2 found, and in tests lay up to 0.23 e from those of our DFT code (about 6% of Si's, and 10% of H's). ", "in_order": [{"state": "the surface before the step", "is": "a minimum", "bonded_neighbours_Å": {"Si85": "N99 1.60, N79 1.70, N94 1.74", "N99": "Si85 1.60, Si72 1.68"}, "bader_charges_e": {"Si85": 2.91, "N99": -2.15}, "gap_eV": {"r²SCAN+rVV10": 2.87, "HSE06-D3(BJ)": 3.77}, "band_edges_from_the_vacuum_eV": {"r²SCAN+rVV10": {"highest_filled": -6.21, "lowest_empty": -3.33}, "HSE06-D3(BJ)": {"highest_filled": -6.76, "lowest_empty": -2.99}}, "dipole_e_Å": -1.15}, {"state": "the arriving gas", "is": "a molecule of COF₂", "lengths_Å": {"F126–C124": 1.32}, "stiff_vibrations_per_cm": [1967], "bonded_neighbours_Å": {"C124": "O125 1.17, F126 1.32, F127 1.32", "F126": "C124 1.32"}, "bader_charges_e": {"C124": 2.46, "F126": -0.65}, "homo_lumo_gap_eV": {"r²SCAN+rVV10": 7.49, "HSE06-D3(BJ)": 9.05}}, {"state": "the path's start", "is": "a minimum", "energy_eV": -3.18, "lengths_Å": {"F126–C124": 1.4, "Si85–F126": 2.72, "N99–C124": 1.44}, "bonded_neighbours_Å": {"Si85": "N79 1.66, N99 1.67, N94 1.71", "N99": "C124 1.44, Si85 1.67, Si72 1.78", "C124": "O125 1.33, F127 1.36, F126 1.40, N99 1.44", "F126": "C124 1.40"}, "bader_charges_e": {"Si85": 2.96, "N99": -1.91, "C124": 2.24, "F126": -0.66, "sum over the atoms from the gas": -0.47}, "gap_eV": {"r²SCAN+rVV10": 1.66, "HSE06-D3(BJ)": 2.52}, "dipole_e_Å": -1.34, "other_bonds_since_the_reactants": "Si89–O125 formed"}, {"state": "the path's end", "is": "a minimum", "energy_eV": -6.26, "lengths_Å": {"F126–C124": 2.87, "Si85–F126": 1.56, "N99–C124": 1.32}, "stiff_vibrations_per_cm": [1418, 1590], "bonded_neighbours_Å": {"Si85": "F126 1.56, N79 1.70, N94 1.75, N99 1.81", "N99": "C124 1.32, Si85 1.81, Si72 1.83", "C124": "O125 1.26, F127 1.31, N99 1.32", "F126": "Si85 1.56"}, "bader_charges_e": {"Si85": 3.14, "N99": -1.85, "C124": 2.21, "F126": -0.83, "sum over the atoms from the gas": -0.62}, "gap_eV": {"r²SCAN+rVV10": 2.75, "HSE06-D3(BJ)": 3.66}, "dipole_e_Å": -1.14, "other_bonds_since_the_reactants": "Si89–O125 formed"}]}, "structures": {"about": "Positions in Å of the reacting groups and the atoms that hold them, with the vacuum along +z. The minima and saddles are r²SCAN+rVV10's. The slab is periodic in its plane, so two bonded atoms may be printed a cell apart.", "the path's start": "Si72 -1.25 2.40 11.52; N79 2.00 1.43 11.53; Si85 1.42 2.33 12.80; Si89 -2.51 0.14 13.03; N94 2.16 3.80 13.27; N99 -0.24 2.25 12.97; C124 -0.88 1.99 14.23; O125 -1.95 1.20 14.20; F126 0.13 1.43 15.03; F127 -1.19 3.15 14.85", "the path's end": "Si72 -1.23 2.40 11.51; N79 1.95 1.41 11.59; Si85 1.58 2.20 13.05; Si89 -2.59 0.11 12.96; N94 2.17 3.83 13.23; N99 -0.24 2.23 13.04; C124 -0.90 1.85 14.11; O125 -1.99 1.22 14.18; F126 1.93 1.41 14.35; F127 -0.39 2.14 15.28"}, "notes_on_the_results": {"doubts": ["The path starts from an adduct, with N99–C124 formed already. No saddle was located for that, and any adsorption energy may be an adduct's."]}, "run_times": ["search for the step's paths with the learned potential PET-MAD and D3(BJ) (127 atoms): 1,666 s on 16 vCPUs (AMD EPYC).", "starts for a second search with the learned potential PET-MAD and D3(BJ) (127 atoms): 515 s on 8 vCPUs (AMD EPYC).", "searches for saddles and their ends with a learned potential, and not DFT (127 atoms): 74 s on one shared H100.", "single points on a second search's paths with the learned potential PET-MAD and D3(BJ) (127 atoms): 87 s on 4 vCPUs (AMD EPYC).", "r²SCAN+rVV10 relaxation in VASP, with the learned potential PET-MAD choosing the steps (123 atoms): 461 s on 16 vCPUs (AMD EPYC).", "r²SCAN+rVV10 single point in VASP, after a rough start in RPBE, 8 runs (123 to 127 atoms): 221 to 346 s each on 32 vCPUs (AMD EPYC, Intel Xeon).", "r²SCAN+rVV10 relaxation of a molecule in VASP, with the learned potential PET-MAD choosing the steps (4 atoms): 619 s on 8 vCPUs (AMD EPYC).", "r²SCAN+rVV10 single point of a molecule in VASP, after a rough start in RPBE (4 atoms): 80 s on 8 vCPUs (AMD EPYC).", "r²SCAN+rVV10 search for saddles and their ends in VASP, with the learned potential PET-MAD choosing the steps, 2 runs (127 atoms): 1,127 to 2,224 s each on 32 vCPUs (AMD EPYC).", "r²SCAN+rVV10 relaxation in VASP, with the learned potential PET-MAD choosing the steps, 3 runs (127 atoms): 307 to 982 s each on 32 vCPUs (AMD EPYC, Intel Xeon).", "rev-vdW-DF2 single point of a molecule in VASP, after a rough start in RPBE (4 atoms): 43 s on 8 vCPUs (AMD EPYC).", "RPBE single point of a molecule in VASP, after a rough start in RPBE (4 atoms): 26 s on 8 vCPUs (AMD EPYC).", "HSE06-D3(BJ) single point of a molecule in VASP, after a rough start in RPBE (4 atoms): 36 s on 8 vCPUs (AMD EPYC).", "rev-vdW-DF2 single point in VASP, after a rough start in RPBE, 4 runs (123 to 127 atoms): 168 to 243 s each on 16 vCPUs (AMD EPYC, Intel Xeon).", "RPBE single point in VASP, after a rough start in RPBE, 4 runs (123 to 127 atoms): 141 to 185 s each on 16 vCPUs (AMD EPYC).", "HSE06-D3(BJ) single point in VASP, after a rough start in RPBE, 4 runs (123 to 127 atoms): 404 to 593 s each on 32 vCPUs (AMD EPYC).", "r²SCAN+rVV10 force constants by finite differences in VASP, 5 runs (123 to 127 atoms): 1,475 to 4,969 s each on 32 vCPUs (AMD EPYC, Intel Xeon).", "r²SCAN+rVV10 force constants by finite differences in VASP (4 atoms): 555 s on 8 vCPUs (AMD EPYC)."]}